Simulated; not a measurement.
{"formula": "Sr2RuO4", "space_group": "I4/mmm", "property": "dilute substitutional solute", "of": {"solute": "Cu"}, "method": {"name": "r²SCAN supercell, relaxed in a fixed cell and corrected for its strain", "program": "dft", "known_error": "In pure non-magnetic metals, plain r²SCAN missed 22 measured heats of solution by 0.13 eV on average and up to 0.5, 32 changes of volume by 0.6 Å³ and up to 3.8, with transition metals' the worst, and 18 bindings with a vacancy by 0.07 eV and up to 0.2, and all three heats at saturation were 0.3 to 0.7 eV too high; no compound was checked; no magnet was checked in this functional."}, "notes": ["One atom of Cu took the place of one of Ru or Sr or O in a ferromagnetic supercell of 63 atoms that repeats every 10.4 Å, and the atoms were relaxed in the fixed cell. Each of four unlike sites was calculated.", "An element's sites are numbered in the order in which the structure lists them.", "The remaining notes are on the crystal's structure and ground state.", "Without a U, r²SCAN can turn an insulating oxide or halide with moments into a metal.", "r²SCAN can give a metal moments that are too large, or that the real one lacks, and can choose the wrong order."], "caution": "The crystal's structure or ground state is in some doubt; see the notes after the results.", "values": {"replaces": "Ru", "heat_of_solution_from_its_element_eV": -0.07, "chemical_potential_of_the_replaced_atom_for_that_heat_from_its_element_eV": -0.86, "heat_of_solution_at_saturation_eV": 0.21, "change_of_volume_Å3_per_solute_atom": 2.4, "solute_moment_μB": 0.7}, "structure": {"cell": {"a": 3.89, "c": 12.692}, "sites": [["Sr", "4e", 0, 0, 0.3538], ["Ru", "2a", 0, 0, 0], ["O", "4c", 0, 0.5, 0], ["O", "4e", 0, 0, 0.1618]], "relaxed_in": "r²SCAN", "starting_structure": "a measured one from the Crystallography Open Database"}, "ground_state": {"method": "r²SCAN", "program": "dft", "energy_above_hull_meV_per_atom": 0, "magnetic_order": "ferromagnetic", "kind_of_order_is_decided_in_this_method": false}, "notes_on_the_results": {"notes": ["Its heat of solution on Ru is −0.07 eV, counted from fcc Cu (space group Fm-3m), so dissolving it gives off heat. That is for the growth of the host that favours the solute most, with a chemical potential, counted from the element at 0 K, of −0.86 eV for Ru, in equilibrium with solid Sr₄RuO₆ from Alexandria and solid Sr₄Ru₂O₉ from the Materials Project. The heat would be 1.95 eV on Sr, 3.64 eV on O1 and 4.36 eV on O2, in the growth that favours each. So those differences needn't be site preferences. The Cu prefers the site of Ru to that of Sr by 2.21 eV where the host is grown poorest in Ru, the site of Ru to that of Sr by 1.65 eV where it is poorest in Sr, and the site of Ru to that of Sr by 1.78 eV where it is poorest in O. At saturation the heat on Ru is 0.21 eV, with chemical potentials, counted from the elements at 0 K, of −0.28 eV for Cu and −0.86 eV for Ru, in equilibrium with solid Sr₁₀CuRu₄O₂₀ from the Materials Project. The higher the heat at saturation, the less dissolves.", "With the Cu on Ru, relaxing moves the nearest atoms: 6 O by 0.04 Å outwards on average. The Cu stays on the site, and as nearest neighbours has 6 O at 2.00 to 2.06 Å. By the cell's stress and the host's bulk modulus, each atom of Cu would swell the crystal by 2.4 Å³, or 17% of a mean atom's volume. The Cu has a moment of 0.67 μB, along the host's. It changes the crystal's net moment by +1.00 μB.", "On Sr the Cu would change the volume by −3.1 Å³, ends 0.97 Å off the site, has a moment of 0.23 μB along the host's, and has 3 O at 1.93 to 2.15 Å. On O1 it would change the volume by +7.2 Å³, ends 1.80 Å off the site, has a moment of 0.13 μB along the host's, and has 2 O at 1.86 Å. On O2 it would change the volume by +11.3 Å³, has next to no moment, and has 1 Ru at 2.32 Å and 1 Sr at 2.56 Å.", "No site between the atoms was calculated. Each cell was relaxed again after the Cu had been pushed 0.3 Å off its place, so that no symmetry could hold it. That lowered the cell's energy by 0.42 eV for the lone Cu on Sr and 2.69 eV for the lone Cu on O1, and the results above are for those forms. A lower form may still have been missed. Zero-point motion and the entropy of vibrations are left out.", "The remaining notes are on the crystal's structure and ground state.", "The magnetic order is undecided, since the lowest states are too close to rank with confidence.", "The Ru ions lie on a symmetry axis and, by a rough count from the net moment, may have their d level partly filled, and no run started from a Jahn–Teller distortion that alternates from ion to ion. So r²SCAN could have missed a gap that needs such a distortion, or an order of the orbitals or charges.", "The ground state leaves out spin–orbit coupling, which is strong on Ru, and can change or remove the moments, and with them the order and any gap."]}, "run_times": {"this_property": ["Choice of a supercell: 3 s on 16 vCPUs (AMD EPYC).", "r²SCAN single point, 21 runs (spin-polarised): from 10 s (7 atoms, 1,728 k-points) to 10 min (63 atoms, 192 k-points) on 16 vCPUs (AMD EPYC), summing to 43 min.", "r²SCAN relaxation in a fixed cell, 14 runs (63 atoms, 3×3×3 k-mesh, spin-polarised): from 34 s (5 steps) to 6.1 min (17 steps) on 16 vCPUs (AMD EPYC), summing to 28 min.", "Together these used 19 vCPU-hours.", "Its runs, timed or not, include those on the perfect crystal, but not any shared ones behind its elements' energies and its competing phases."]}}